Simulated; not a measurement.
{"material": "amorphous SiO₂/largely crystalline HfO₂ with an oxide layer of 75% Zr and 25% Pr", "family": "dipole layers between amorphous silica and largely crystalline hafnia", "design": {"dopant": "Pr", "codopant": "Zr", "share": 75}, "added_cations_1e14_per_cm2": {"Pr": 1.81, "Zr": 5.44}, "method": "Learned potentials made this structure. NEP89 quenched the two films, and PET-MAD relaxed them, and then, with every mass set to 25 u, melted the middle of the stack at 5000 K, held it at 3200 K for 4.5 ps, cooled it to 1400 K in 9 ps and then to 100 K, and relaxed it. r²SCAN in our DFT code at 500 eV (PAW, Γ point, dipole correction) then relaxed it for up to 12 steps, towards 0.12 eV/Å. Atoms tagged 0 stayed where the potentials put them, and those tagged 2 moved as one body. The undoped stacks' and crystalline oxides' values were calculated beforehand in our DFT code, with the same PAW files. A threshold shift is the vacuum step of a blank, which is the same stack with a layer of HfO₂, less this stack's. The learned potential is poor for open 4f shells, so it melted La in place of Pr, and only the DFT relaxation tells the two apart. There Pr is trivalent, with its 4f electrons held in the core, so their levels are left out of the gap.", "check_against_measurements": "This method missed its check: for six elements, differences between mean shifts were 0.32 V off, where 0.25 was allowed and predicting no change gives 0.44. That supports a large change's direction, and not its size. The other quantities are unchecked. No measured shift was compared for Pr. No measured shift was compared for Zr.", "limits": "There is no silicon channel, gate metal or fixed charge, and the layer was put at the interface by hand. The potentials have no explicit long-range electrostatics. PET-MAD's energies favour large dipoles more than r²SCAN's do, so it probably exaggerates differences between layers. The slab's free faces can set its gap. The melt's height is fixed by an assumed volume for each oxide, which the added thickness mostly repeats.", "note": "This is one small glass. Its step scatters from glass to glass by 0.6 to 1.2 V, depending on the layer, so only the mean of many is a prediction. A state's shares are as our DFT code divides it among the atoms, and another division would give other shares.", "caution": "Some of these results are doubtful; see the notes after them.", "zero_of_the_shifts": "The blank only adds HfO₂ to HfO₂, which should shift nothing, yet its vacuum step lies 0.26 ± 0.05 V from that of the stack with no layer, for an unknown cause. So the zero of these shifts is unsure by about that much, and those from the blank were mostly more negative than the measured ones.", "threshold_shift_of_all_cells_V": {"mean": -0.261, "standard_error": 0.068, "cells": 128, "mean_from_the_stack_with_no_layer": 0.004}, "r2SCAN": {"vacuum_step_hafnia_less_silica_eV": -1.077, "slab_gap_eV": 4.429, "highest_filled_state_shares": {"O": 0.95, "Si": 0.0, "Hf": 0.04, "Zr": 0.0, "Pr": 0.0}, "lowest_empty_state_shares": {"O": 0.33, "Si": 0.01, "Hf": 0.08, "Zr": 0.57, "Pr": 0.02}, "threshold_shift_V": -0.312, "largest_force_left_eV_per_angstrom": 0.115, "dopants": {"Pr": {"effective_coordination_number": 4.8, "oxygen_bond_angstrom": 2.435, "share_of_its_oxygens_on_Si": 0.89, "share_of_its_oxygens_on_Hf": 0.11}, "Zr": {"effective_coordination_number": 5.46, "oxygen_bond_angstrom": 2.1, "share_of_its_oxygens_on_Si": 0.31, "share_of_its_oxygens_on_Hf": 0.54}}, "Si_O_Si_bridges": 41, "oxygens_on_one_Si": 14, "O_O_bonds": 0}, "structure_from_the_learned_potentials": {"cell_angstrom": [10.5, 10.5, 29.0], "elements": "O O O Si O O Si Si O O O O O O Si O O Si Si O O O Si O O Si Si Si Si O O O Si Si O O O O O O O O O Si O Si O O O O O O Si Si Si O Si O Si O Si O O Si O Si Si O O O O O O O Hf O O O Hf O O O Hf O O O O Hf Hf Hf O Hf Hf Hf O Hf Hf O Hf O Hf Hf O O O Hf Hf O O O O O Hf O O O Hf O O O Hf Hf O Hf O Hf Hf O O O O O O O O O Hf O O O O O O O Zr O O O O Zr O Pr O O O O O O O Pr Zr Zr O Zr O Zr O", "tags": "00101011101100111000011000001111010101111000110011001100011111110000110021212221121112122211212111211121221221111212221222212111111222112222121211111111111111111111111", "positions_angstrom": [[1.993, 1.491, 8.92], [4.124, 2.274, 7.523], [3.031, 7.478, 12.658], [9.264, 4.665, 5.999], [9.058, 9.236, 10.433], [5.684, 2.677, 5.492], [5.049, 9.162, 9.375], [4.62, 3.757, 10.819], [7.905, 0.998, 10.142], [8.797, 4.752, 7.554], [7.624, 7.081, 13.906], [0.719, 5.858, 9.898], [2.145, 7.383, 7.983], [10.11, 0.345, 8.676], [6.176, 6.192, 9.97], [10.314, 7.294, 11.966], [3.354, 3.328, 9.895], [0.971, 0.713, 7.913], [4.201, 2.12, 5.917], [4.209, 0.537, 5.555], [8.827, 8.846, 6.008], [4.009, 3.578, 12.289], [8.695, 10.366, 9.303], [0.707, 1.694, 6.63], [6.186, 9.282, 5.988], [2.077, 8.446, 6.751], [9.853, 7.606, 6.318], [4.667, 9.713, 6.376], [6.445, 1.19, 10.806], [3.389, 3.882, 14.735], [7.002, 6.427, 11.354], [6.847, 5.061, 9.007], [0.854, 7.152, 8.948], [9.521, 3.192, 11.231], [7.365, 2.613, 7.622], [4.849, 5.343, 10.48], [4.688, 10.034, 7.965], [3.845, 8.711, 10.383], [1.572, 5.246, 12.356], [0.939, 8.441, 9.94], [9.728, 8.644, 15.978], [10.065, 7.369, 7.945], [2.804, 2.816, 5.344], [7.881, 3.848, 8.54], [5.66, 10.39, 10.26], [7.727, 1.583, 13.379], [1.689, 9.894, 7.355], [1.978, 3.761, 7.621], [9.616, 4.742, 11.739], [5.864, 7.686, 9.253], [3.549, 8.567, 6.075], [7.71, 10.076, 8.012], [3.804, 6.64, 16.296], [0.317, 5.789, 11.509], [2.926, 2.761, 8.49], [8.186, 3.61, 5.326], [1.425, 3.113, 6.236], [5.389, 5.687, 13.456], [10.451, 8.749, 11.19], [6.465, 1.168, 12.427], [6.425, 6.844, 12.85], [8.756, 2.319, 12.369], [5.792, 2.66, 10.432], [4.02, 8.603, 12.023], [9.304, 6.249, 5.582], [7.235, 2.443, 6.0], [7.643, 9.903, 6.401], [7.726, 0.898, 5.71], [8.727, 3.345, 9.805], [0.461, 2.509, 11.097], [0.268, 4.088, 5.665], [0.856, 7.983, 5.767], [8.129, 5.092, 23.622], [9.193, 8.571, 20.036], [1.585, 3.339, 23.246], [1.412, 2.734, 17.376], [8.126, 1.592, 23.617], [0.113, 10.34, 21.86], [9.5, 8.589, 22.147], [1.439, 1.564, 19.712], [9.325, 3.478, 17.979], [0.111, 3.341, 21.858], [5.558, 8.861, 17.737], [3.974, 1.56, 19.982], [9.188, 5.17, 19.972], [2.836, 10.347, 21.662], [3.452, 6.322, 17.864], [1.585, 10.34, 23.248], [1.586, 6.838, 23.242], [6.836, 6.839, 23.25], [9.164, 10.26, 18.112], [2.563, 3.24, 19.557], [4.251, 8.592, 22.144], [2.703, 10.29, 19.48], [2.88, 8.592, 23.614], [7.793, 10.489, 19.589], [7.612, 6.967, 19.628], [6.723, 0.164, 17.557], [6.832, 3.339, 23.246], [4.153, 10.423, 18.006], [7.856, 3.429, 19.525], [10.294, 5.354, 18.242], [0.436, 1.591, 23.674], [1.196, 10.264, 17.908], [2.88, 5.089, 23.612], [9.499, 1.59, 22.146], [10.489, 1.48, 18.211], [5.688, 8.594, 23.674], [5.361, 3.339, 21.856], [4.289, 8.179, 16.28], [9.241, 1.649, 19.925], [3.895, 8.486, 19.835], [8.366, 10.168, 16.106], [2.838, 6.841, 21.658], [6.074, 6.896, 18.237], [5.364, 6.842, 21.86], [4.247, 1.589, 22.146], [0.438, 5.093, 23.672], [5.129, 2.221, 16.065], [8.087, 10.34, 21.663], [6.834, 10.34, 23.246], [9.497, 5.09, 22.147], [8.13, 8.59, 23.62], [5.19, 5.067, 18.444], [0.438, 8.587, 23.673], [2.506, 6.875, 19.566], [10.466, 8.64, 18.395], [7.4, 2.776, 14.471], [6.523, 3.516, 17.937], [9.882, 5.426, 16.214], [6.682, 5.101, 19.898], [8.086, 6.84, 21.664], [0.114, 6.839, 21.852], [5.687, 5.09, 23.671], [6.682, 1.678, 19.692], [1.393, 4.904, 19.455], [4.25, 5.09, 22.142], [5.685, 1.589, 23.673], [2.832, 3.336, 21.659], [2.878, 1.592, 23.622], [3.923, 5.152, 20.066], [8.083, 3.344, 21.662], [6.661, 8.848, 19.576], [5.366, 10.341, 21.854], [5.249, 1.724, 18.105], [1.397, 8.644, 19.856], [8.878, 6.946, 18.036], [3.452, 9.963, 12.701], [1.013, 6.972, 18.036], [8.315, 6.865, 15.801], [3.95, 3.381, 18.144], [2.15, 1.438, 11.958], [1.936, 0.979, 14.349], [5.529, 8.184, 12.498], [0.26, 3.357, 14.723], [2.725, 6.492, 15.099], [9.393, 1.516, 16.356], [7.122, 8.484, 16.357], [7.462, 4.935, 15.718], [1.841, 9.062, 14.176], [5.645, 3.848, 15.173], [3.269, 5.438, 13.332], [8.169, 0.284, 14.217], [1.927, 2.664, 15.422], [0.631, 9.78, 12.236], [9.06, 3.524, 15.776], [4.958, 5.447, 16.262]]}, "structure_after_r2SCAN": {"cell_angstrom": [10.5, 10.5, 29.0], "elements": "O O O Si O O Si Si O O O O O O Si O O Si Si O O O Si O O Si Si Si Si O O O Si Si O O O O O O O O O Si O Si O O O O O O Si Si Si O Si O Si O Si O O Si O Si Si O O O O O O O Hf O O O Hf O O O Hf O O O O Hf Hf Hf O Hf Hf Hf O Hf Hf O Hf O Hf Hf O O O Hf Hf O O O O O Hf O O O Hf O O O Hf Hf O Hf O Hf Hf O O O O O O O O O Hf O O O O O O O Zr O O O O Zr O Pr O O O O O O O Pr Zr Zr O Zr O Zr O", "tags": "00101011101100111000011000001111010101111000110011001100011111110000110021212221121112122211212111211121221221111212221222212111111222112222121211111111111111111111111", "positions_angstrom": [[1.993, 1.491, 8.92], [4.124, 2.274, 7.523], [2.965, 7.692, 12.535], [9.264, 4.665, 5.999], [9.039, 9.268, 10.428], [5.684, 2.677, 5.492], [5.051, 9.189, 9.332], [4.61, 3.818, 10.761], [7.888, 1.043, 10.118], [8.797, 4.752, 7.554], [7.53, 7.391, 13.699], [0.649, 5.85, 9.857], [2.145, 7.383, 7.983], [10.11, 0.345, 8.676], [6.148, 6.223, 9.867], [10.254, 7.337, 11.923], [3.307, 3.331, 9.911], [0.971, 0.713, 7.913], [4.201, 2.12, 5.917], [4.209, 0.537, 5.555], [8.827, 8.846, 6.008], [4.028, 3.669, 12.247], [8.687, 10.394, 9.302], [0.707, 1.694, 6.63], [6.186, 9.282, 5.988], [2.077, 8.446, 6.751], [9.853, 7.606, 6.318], [4.667, 9.713, 6.376], [6.395, 1.269, 10.688], [3.204, 4.272, 14.631], [6.953, 6.49, 11.25], [6.829, 5.077, 8.941], [0.854, 7.152, 8.948], [9.473, 3.272, 11.246], [7.365, 2.613, 7.622], [4.802, 5.393, 10.37], [4.688, 10.034, 7.965], [3.776, 8.792, 10.25], [1.552, 5.307, 12.219], [0.928, 8.444, 9.934], [9.372, 9.036, 15.963], [10.065, 7.369, 7.945], [2.804, 2.816, 5.344], [7.881, 3.848, 8.54], [5.651, 10.425, 10.214], [7.47, 1.831, 13.284], [1.689, 9.894, 7.355], [1.978, 3.761, 7.621], [9.544, 4.822, 11.754], [5.835, 7.714, 9.17], [3.549, 8.567, 6.075], [7.71, 10.076, 8.012], [3.436, 7.038, 16.034], [0.243, 5.848, 11.46], [2.926, 2.761, 8.49], [8.186, 3.61, 5.326], [1.425, 3.113, 6.236], [5.313, 5.893, 13.329], [10.442, 8.8, 11.177], [6.271, 1.374, 12.295], [6.343, 7.02, 12.683], [8.614, 2.492, 12.374], [5.759, 2.739, 10.258], [3.956, 8.787, 11.874], [9.304, 6.249, 5.582], [7.235, 2.443, 6.0], [7.643, 9.903, 6.401], [7.726, 0.898, 5.71], [8.7, 3.388, 9.816], [0.391, 2.578, 11.118], [0.268, 4.088, 5.665], [0.856, 7.983, 5.767], [7.628, 5.541, 23.336], [8.707, 8.97, 19.747], [1.084, 3.788, 22.96], [1.023, 3.211, 17.274], [7.625, 2.042, 23.332], [-0.388, 10.789, 21.575], [8.998, 9.038, 21.861], [0.963, 1.987, 19.525], [8.896, 3.894, 17.698], [-0.39, 3.79, 21.573], [5.153, 9.294, 17.432], [3.5, 2.014, 19.67], [8.724, 5.569, 19.712], [2.335, 10.796, 21.377], [3.011, 6.753, 17.577], [1.084, 10.789, 22.962], [1.084, 7.288, 22.956], [6.335, 7.289, 22.964], [8.745, 10.734, 17.938], [2.101, 3.665, 19.246], [3.75, 9.041, 21.859], [2.239, 10.721, 19.208], [2.378, 9.041, 23.328], [7.307, 10.953, 19.329], [7.148, 7.405, 19.353], [6.311, 0.584, 17.296], [6.331, 3.788, 22.961], [3.715, 10.821, 17.728], [7.4, 3.873, 19.213], [9.895, 5.75, 18.015], [-0.065, 2.04, 23.388], [0.773, 10.721, 17.655], [2.378, 5.538, 23.327], [8.998, 2.039, 21.861], [10.06, 1.926, 18.017], [5.187, 9.043, 23.389], [4.86, 3.788, 21.571], [3.83, 8.616, 15.951], [8.749, 2.127, 19.671], [3.437, 8.926, 19.582], [7.983, 10.529, 15.962], [2.337, 7.291, 21.373], [5.587, 7.353, 18.011], [4.863, 7.291, 21.574], [3.746, 2.038, 21.861], [-0.063, 5.542, 23.386], [4.67, 2.479, 15.816], [7.586, 10.79, 21.378], [6.333, 10.789, 22.961], [8.996, 5.54, 21.861], [7.628, 9.039, 23.334], [4.73, 5.51, 18.174], [-0.063, 9.036, 23.387], [2.057, 7.324, 19.296], [10.025, 9.076, 18.127], [7.108, 3.043, 14.345], [6.054, 3.969, 17.511], [9.634, 5.824, 15.969], [6.22, 5.505, 19.587], [7.585, 7.289, 21.378], [-0.387, 7.289, 21.567], [5.186, 5.539, 23.386], [6.21, 2.16, 19.379], [0.955, 5.353, 19.244], [3.749, 5.539, 21.857], [5.184, 2.039, 23.387], [2.331, 3.785, 21.374], [2.377, 2.041, 23.336], [3.46, 5.584, 19.776], [7.582, 3.793, 21.377], [6.198, 9.305, 19.284], [4.864, 10.79, 21.568], [4.777, 2.129, 17.816], [0.947, 9.094, 19.59], [8.423, 7.269, 17.789], [3.462, 10.18, 12.532], [0.565, 7.4, 17.807], [8.05, 7.213, 15.61], [3.5, 3.825, 17.811], [2.231, 1.698, 11.948], [1.91, 1.334, 14.273], [5.466, 8.348, 12.292], [0.185, 3.686, 14.619], [2.383, 6.827, 14.841], [9.076, 1.908, 16.109], [6.742, 8.852, 16.117], [7.242, 5.287, 15.507], [1.917, 9.327, 14.106], [5.453, 4.18, 15.17], [3.196, 5.679, 13.176], [7.882, 0.507, 14.073], [1.833, 2.998, 15.37], [0.611, 9.841, 12.208], [8.88, 3.88, 15.484], [4.653, 5.93, 16.017]]}, "notes_on_the_results": {"known_limit": "Where our DFT code holds a lanthanide's 4f shell in the core, it uses pslibrary's PAW files with an added f projector. That projector was set by agreement with VASP, so a repeat in VASP isn't wholly independent. "}, "run_times": ["melt and quench of 2 cells with the learned potential PET-MAD, 64 runs (167 atoms): 2,138 to 7,939 s each on 4 vCPUs (AMD EPYC, Intel Xeon).", "r²SCAN relaxation in our DFT code, 128 runs (167 atoms): 136 to 1,283 s each on 16 vCPUs (AMD EPYC, Intel Xeon).", "HSE06 single point in our DFT code, 4 runs (167 atoms): 531 to 1,352 s each on 16 vCPUs (AMD EPYC, Intel Xeon)."]}